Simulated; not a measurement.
{"formula": "Li2Cu2IrO6", "space_group": "C2/m", "property": "magnetic ground state among collinear orders", "method": {"name": "r²SCAN+U (U = 3 eV on Cu)", "program": "dft", "known_error": "It can choose the wrong order, or give one to a crystal that really has none, and on three antiferromagnets of divalent Cu in our tests, r²SCAN with a U made the strongest coupling 1.3 to 1.9 times the measured one. Its competing phases and elements may have used any of our builds. Put on one zero, their energies agreed within 0.13 meV per atom in nine of ten, but about one magnetic run in fifty ended in another state."}, "notes": ["The moments are spins alone, and a site's is that within a sphere whose radius is about 0.4 of its atom's shortest bond. That holds only a third to three quarters of a 4d or 5d ion's spin.", "A label such as O1 counts that element's sites, in the structure's order.", "The values with spin–orbit coupling rest on a further run, with no atom moved and the spins started along c. All the others leave it out.", "With spin–orbit coupling a gap in r²SCAN+U is usually too narrow, so it needn't be nearer the real one than the gap without.", "The magnetic orders were compared without spin–orbit coupling, which is strong on Ir, and can change which is lowest.", "Where Cu is beyond divalent, the gap and the moments can be false: r²SCAN with a U gave both to LaCuO₃, whose films are paramagnetic metals (Wang et al., arXiv:2504.07369, 2025)."], "caution": "Some of these results are doubtful; see the notes after them.", "structure": {"cell": {"a": 5.607, "b": 8.53, "c": 5.304, "beta": 116.37}, "sites": [["Li", "4g", 0, 0.1816, 0], ["Cu", "4h", 0, 0.3382, 0.5], ["Ir", "2c", 0, 0, 0.5], ["O", "4i", 0.2298, 0, 0.3055], ["O", "8j", 0.2085, 0.1665, 0.7404]], "relaxed_in": "r²SCAN+U (U = 3 eV on Cu)", "starting_structure": "a calculated one, made by putting other elements into a structure from the Materials Project or the Crystallography Open Database and relaxing it with the learned potential PET-OMat"}, "values": {"magnetic_order": "antiferromagnetic", "kind_of_order_is_decided_in_this_method": true, "net_moment_μB_per_formula_unit": 0.0, "site_moments_μB": {"Cu": [0.65, -0.65], "Ir": [1.05, -1.05], "O1": [0.07, -0.07], "O2": [0.29, -0.29]}, "with_spin_orbit": {"sizes_of_spin_moments_μB": {"Cu": 0.65, "Ir": 0.99, "O": {"from": 0.07, "to": 0.28}}}, "without_it_on_the_same_k_points": {"sizes_of_spin_moments_μB": {"Cu": 0.65, "Ir": 1.05, "O": {"from": 0.07, "to": 0.29}}}, "list_of_orders": [{"order": "the ground state's order (spins opposed in none of the Cu–Cu pairs at 2.75 Å, all of the Cu–Ir pairs at 3.14 Å, none at 4.98 Å and all of the Cu–Cu pairs at 5.37 Å)", "energy_meV_per_magnetic_atom": -43}, {"order": "spins opposed in none of the Cu–Cu pairs at 2.75 Å, all of the Cu–Ir pairs at 3.14 Å, all at 4.98 Å and none of the Cu–Cu pairs at 5.37 Å", "energy_meV_per_magnetic_atom": -42}, {"order": "spins opposed in all of the Cu–Cu pairs at 2.75 Å, half of the Cu–Ir pairs at 3.14 Å, half at 4.98 Å and none of the Cu–Cu pairs at 5.37 Å", "energy_meV_per_magnetic_atom": -20}, {"order": "parallel spins", "energy_meV_per_magnetic_atom": 0}, {"order": "Cu opposed to Ir (spins opposed in none of the Cu–Cu pairs at 2.75 Å, all of the Cu–Ir pairs at 3.14 Å, all at 4.98 Å and none of the Cu–Cu pairs at 5.37 Å)", "energy_meV_per_magnetic_atom": 53}]}, "ground_state": {"method": "r²SCAN+U", "program": "dft", "energy_above_hull_meV_per_atom": 45}, "notes_on_the_results": {"notes": ["By their coarse meshes of k-points, the list's energies can be several meV off.", "Spins are parallel out to 2.88 Å, and opposed in all of the Cu–Ir pairs at 3.12 Å and in all of the Cu–Cu pairs at 3.18 Å.", "This is the lowest state found from 14 collinear starts. The list's distances and energies, per Cu or Ir atom, are from rougher runs with fewer k-points, on the structure relaxed from parallel spins. With the two compared states relaxed and with the full k-points, this state lies 50 meV per Cu or Ir atom below parallel spins. The list leaves out further states, from −17.9 up.", "The electrons with a U may settle in several states, and this is the lowest that a search found in this cell.", "The crystal has moments on Ir, which has no U, and in our tests on such compounds the gap in r²SCAN+U was typically a third of HSE06's."]}}